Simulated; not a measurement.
{"formula": "Rb2NaErF6", "space_group": "Fm-3m", "property": "band gap", "method": {"name": "HSE06, without phonons or spin–orbit coupling", "program": "our DFT code"}, "notes": ["Real 4f levels can lie within the gap, and absorb light below it.", "The remaining notes are on the crystal's structure and ground state.", "Er is calculated as trivalent, with its 4f electrons held in the core, so their moment and levels are left out. Its PAW file is pslibrary's, regenerated with an added f projector that was set by agreement with VASP."], "values": {"band_gap_eV": 8.89, "gap_type": "direct", "valence_top_at": "Γ", "conduction_bottom_at": "Γ", "least_direct_gap_eV": 8.89}, "structure": {"cell": {"a": 8.78}, "sites": [["Rb", "8c", 0.25, 0.25, 0.25], ["Na", "4a", 0, 0, 0], ["Er", "4b", 0.5, 0.5, 0.5], ["F", "24e", 0.2569, 0, 0]], "relaxed_in": "r²SCAN", "starting_structure": "a calculated one from the Materials Project"}, "ground_state": {"method": "r²SCAN", "program": "our DFT code", "energy_above_hull_meV_per_atom": 0, "band_gap_eV": 7.63, "magnetic_order_without_4f_moments": "none"}, "notes_on_the_results": {"on_the_method": {"known_error": "In our tests on 19 halides to which it gave over 6 eV, HSE06 was 2 eV narrower than the measured gap on average."}}, "run_times": {"this_property": ["Our DFT code, HSE06 single point with band energies (10 atoms, 3×3×3 k-mesh, bands at 3 k-points): 18 s on 16 vCPUs (AMD EPYC)."]}}